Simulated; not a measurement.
{"formula": "Ca5Al2Sb6", "space_group": "Pbam", "property": "point defect", "of": {"defect": "Te on Sb's site", "site": ["Sb", "4h", 0.1562, 0.0939, 0.5]}, "method": {"name": "HSE06 supercell at one k-point, with the atoms held where r²SCAN+rVV10 left them after a search in PBEsol, and corrected for its size", "program": "VASP 6.6.1, with our DFT code for the band gap and the permittivities, and pydefect 0.10.1 for the correction"}, "notes": ["Only the nearest neighbours are listed, so longer bonds may be left out."], "caution": "Some of these results are doubtful; see the notes after them.", "structure": {"cell": {"a": 12.033, "b": 14.018, "c": 4.456}, "sites": [["Ca", "2a", 0, 0, 0], ["Ca", "4g", 0.0922, 0.2477, 0], ["Ca", "4g", 0.1742, 0.513, 0], ["Al", "4h", 0.169, 0.7117, 0.5], ["Sb", "4g", 0.1612, 0.8212, 0], ["Sb", "4h", 0.0241, 0.4002, 0.5], ["Sb", "4h", 0.1562, 0.0939, 0.5]], "relaxed_in": "r²SCAN+rVV10", "starting_structure": "a calculated one from the Materials Project"}, "values": {"host_band_gap_eV": 0.63, "stable_charges": [1, 0], "further_charges_may_be_stable": true, "transition_levels": [{"charges": "+1/0", "above_valence_band_eV": 0.57, "below_conduction_band_eV": 0.06}]}, "ground_state": {"method": "r²SCAN+rVV10", "program": "our DFT code", "energy_above_hull_meV_per_atom": 0, "magnetic_order": "none"}, "notes_on_the_results": {"notes": ["Charges from +1 to −1 were calculated, in a supercell of 78 atoms whose images lie 12.0 Å apart. There, at one mean-value k-point, away from Γ, VASP relaxed 13 defect structures with PBEsol, and then, with r²SCAN+rVV10, the best at each charge that the defect held. A relaxation stops, often at its first step in the second functional, once it is predicted to gain under 4 meV more in the first or 8 meV in the second, and that gain is counted. One that runs out of steps may have up to 50 meV left. The size correction (after Kumagai and Oba) uses a static permittivity of 15.3 to 18.9 by axis, from our DFT code's perturbation theory with r²SCAN. That functional gives this crystal a direct gap of only 0.39 eV, so the permittivity is a rough one, from a coarse k-mesh that avoids the points of high symmetry. Of three sites it is on the one that is lowest at a charge of +1, by 0.19 and 0.60 eV in PBEsol. Its other charges were started only there, and on another site its levels may differ.", "VASP then ran HSE06 on four of the defect's structures and on the perfect cell, with the atoms held. Those are the states that were stable in r²SCAN or might become so, and the hybrid hasn't tested any other charge. The valence-band top is the perfect cell's highest level, moved by r²SCAN's step from its k-point to the true top, and the gap of 0.6 eV is HSE06's by our DFT code. These values leave out spin–orbit coupling, which narrows the ground state's gap by 0.06 eV.", "As the Fermi level rises through the gap, the defect's charge goes from +1 to 0. (+1/0) lies 0.57 eV above the valence-band top and 0.06 eV below the conduction-band bottom. No negative state was found to be stable in the gap (but no starting structure put a second electron into the first one's distortion).", "Counting from the valence-band top, the study from r²SCAN+rVV10's energies, in the same gap, has (+1/0) at 0.45 eV. That study's energy at a charge of 0 isn't plain r²SCAN's, whose self-interaction tends to spread a carrier. The trapped electron's energy is taken from its orbital, as calculated in the same structure without that carrier. Not all of that study's levels are settled.", "At a charge of +1, it has 1 Al at 2.76 Å and 6 Ca at 3.24 to 3.28 Å, where Sb had 1 Al at 2.67 Å and 6 Ca at 3.19 to 3.23 Å. At a charge of 0, with one unpaired electron and 65% of the atoms' spin on two Sb, it has 1 Al at 2.77 Å and 6 Ca at 3.24 to 3.28 Å, where Sb had 1 Al at 2.67 Å and 6 Ca at 3.19 to 3.23 Å.", "At a charge of −1 the extra electrons spread widely from each of the search's usual starting structures that settled in PBEsol, whose conduction band lies too low. So four distorted starting structures were relaxed again at a k-point where that band lies 0.17 eV higher. None gave a settled structure with those electrons localised in the gap. A DX centre isn't ruled out.", "The remaining notes are on the crystal's structure and ground state.", "The ground state's band edges weren't searched for again with spin–orbit coupling, so its gap with that may be too wide.", "In r²SCAN+rVV10, a gap as narrow as this crystal's is often half the real one, or less."], "on_the_method": {"known_error": "Twenty donors' levels were 0.13 eV from measured ones on average, but the eight deeper than 0.1 eV were 0.3 off and the worst 1.2."}}, "run_times": {"this_property": ["Our DFT code, r²SCAN single point, 2 runs (26 atoms): 22 s (12 k-points) and 56 s (81 k-points) on 4 vCPUs (Intel Xeon).", "Our DFT code, r²SCAN single point with band energies (26 atoms, 40 k-points, bands at 71 k-points): 4 s on one H100 GPU.", "Our DFT code, r²SCAN single point with band energies, 2 runs (26 atoms, 40 k-points): 28 s (bands at 12 k-points) and 73 s (bands at 7 k-points) on 4 vCPUs.", "Our DFT code, HSE06 single point with band energies (26 atoms, 12 k-points, bands at 2 k-points): 4.8 min on 32 vCPUs (Intel Xeon).", "Our DFT code, r²SCAN single point with band energies (26 atoms, 32 k-points, bands at 4 k-points): 11 s on 16 vCPUs (Intel Xeon).", "Our DFT code, r²SCAN DFPT permittivity and Born charges with their ground state (26 atoms, 12 k-points): 5.2 min on 16 vCPUs (AMD EPYC).", "Our DFT code, r²SCAN DFPT Γ-point phonons with their ground state (26 atoms, 12 k-points): 36 min on 16 vCPUs (Intel Xeon).", "pydefect, finite-size charge corrections, 20 runs: 2 to 4 s each on 4 vCPUs, summing to 50 s.", "Its runs, timed or not, include those on the perfect crystal, and the semilocal search for the defect's structures."]}}